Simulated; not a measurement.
{"formula": "Tl2ZrS3", "space_group": "P2_1/m", "property": "Seebeck coefficient against doping and temperature", "of": {"carriers": "electrons"}, "method": {"name": "Boltzmann equation at a constant relaxation time, on r²SCAN's bands with spin–orbit coupling and without rVV10", "program": "The DFT code and BoltzTraP2 26.3.1", "known_error": "In our only tests with gaps over 1 eV in r²SCAN, on three oxides and TiCoSb, whose gaps reach 2.2 eV, it fell short of all 14 measured coefficients, typically by a third. Our checks add no k-points between the lines that a note describes, so a value can occasionally be off by several times what they show, above all where many bands cross near an edge, as in a supercell."}, "notes": ["Each mass is that of one parabolic band with as many electrons and the same conductivity or Seebeck coefficient. Those are of the electrons alone, and count the undoped crystal's own among them.", "While one sign of carrier conducts, the coefficient depends on how the relaxation time changes with energy, and not on its length. The second set of values has scattering in proportion to the density of states, which in doped crystals missed measurements by more, nearly always falling short, and sometimes had the wrong sign.", "The highest power factor is sought among the dopings of 10¹⁷ to 10²¹ per cm³ that give the coefficient the carriers' own sign, and leave the Fermi level within 0.5 eV of the gap.", "Doping only moves the Fermi level in the static crystal's bands, which is crude at 10²¹ per cm³. Phonon drag and polarons are left out, and whether the crystal can be so doped or so heated isn't calculated.", "The remaining notes are on the crystal's structure and ground state.", "Without spin–orbit coupling, a narrow gap in r²SCAN+rVV10 of a compound of Sb, Te, Hg or Tl can be too wide as well as too narrow."], "caution": "Some of these results are doubtful; see the notes after them.", "structure": {"cell": {"a": 7.897, "b": 3.77, "c": 10.273, "beta": 97.35}, "sites": [["Tl", "2e", 0.0628, 0.25, 0.1609], ["Tl", "2e", 0.7508, 0.25, 0.5032], ["Zr", "2e", 0.4118, 0.25, 0.8353], ["S", "2e", 0.1358, 0.25, 0.6916], ["S", "2e", 0.456, 0.25, 0.2873], ["S", "2e", 0.6896, 0.25, 0.0154]], "relaxed_in": "r²SCAN+rVV10", "starting_structure": "a measured one from the Crystallography Open Database"}, "values": {"net_doping_per_cm3": [1e+18, 1e+19, 1e+20, 1e+21], "seebeck_coefficient_microvolt_per_K": {"300 K": [-622, -424, -231, -61], "600 K": [-696, -498, -300, -115], "900 K": [-530, -537, -342, -152]}, "seebeck_coefficient_with_scattering_by_density_of_states_microvolt_per_K": {"300 K": [-584, -387, -204, -54], "600 K": [-670, -474, -278, -84], "900 K": [64, -490, -310, -114]}, "seebeck_coefficient_by_axis_microvolt_per_K": {"best conducting": {"300 K": [-630, -432, -237, -59], "600 K": [-699, -501, -303, -117], "900 K": [-687, -543, -346, -156]}, "second": {"300 K": [-584, -387, -197, -66], "600 K": [-672, -475, -280, -103], "900 K": [-69, -509, -320, -128]}, "third": {"300 K": [-665, -467, -273, -73], "600 K": [-716, -518, -318, -106], "900 K": [-200, -515, -338, -130]}}, "conductivity_over_relaxation_time_1e18_per_ohm_m_s": {"300 K": [0.025, 0.25, 2.5, 23], "600 K": [0.024, 0.24, 2.4, 22], "900 K": [0.027, 0.22, 2.2, 21]}, "conductivity_over_relaxation_time_by_axis_1e18_per_ohm_m_s": {"best conducting": {"300 K": [0.058, 0.58, 5.8, 56], "600 K": [0.057, 0.57, 5.7, 54], "900 K": [0.06, 0.54, 5.4, 52]}, "second": {"300 K": [0.015, 0.15, 1.3, 9.3], "600 K": [0.011, 0.11, 1.1, 9.0], "900 K": [0.016, 0.093, 0.91, 7.9]}, "third": {"300 K": [0.0026, 0.026, 0.28, 3.9], "600 K": [0.0033, 0.033, 0.33, 3.6], "900 K": [0.0067, 0.033, 0.32, 3.0]}}, "undoped_seebeck_coefficient_microvolt_per_K": {"600 K": 383, "900 K": 240}, "undoped_seebeck_coefficient_with_scattering_by_density_of_states_microvolt_per_K": {"600 K": 826, "900 K": 548}, "undoped_seebeck_coefficient_by_axis_microvolt_per_K": {"best conducting": {"600 K": 846, "900 K": 591}, "second": {"600 K": -440, "900 K": -315}, "third": {"600 K": 487, "900 K": 349}}, "undoped_conductivity_over_relaxation_time_1e18_per_ohm_m_s": {"600 K": 0.00044, "900 K": 0.02}, "undoped_conductivity_over_relaxation_time_by_axis_1e18_per_ohm_m_s": {"best conducting": {"600 K": 0.00075, "900 K": 0.032}, "second": {"600 K": 0.00044, "900 K": 0.022}, "third": {"600 K": 0.00014, "900 K": 0.007}}, "undoped_carriers_of_each_sign_per_cm3": {"600 K": 5200000000000000.0, "900 K": 2.6e+17}, "fermi_level_above_the_conduction_band_bottom_eV": {"300 K": [-0.12, -0.06, 0.0, 0.13], "600 K": [-0.3, -0.18, -0.05, 0.12], "900 K": [-0.49, -0.31, -0.13, 0.1]}, "conductivity_mass_in_electron_masses": {"300 K": [1.1, 1.1, 1.1, 1.2], "600 K": [1.2, 1.2, 1.2, 1.3], "900 K": [1.3, 1.3, 1.3, 1.4]}, "seebeck_mass_in_electron_masses": {"300 K": [2.7, 2.7, 2.7, 2.1], "600 K": [2.4, 2.4, 2.4, 2.1], "900 K": [2.2, 2.2, 2.2, 2.1]}, "highest_power_factor_over_relaxation_time_1e10_W_per_m_K2_s": {"300 K": 15, "600 K": 32, "900 K": 48}, "doping_at_that_power_factor_per_cm3": {"300 K": 3e+20, "600 K": 5e+20, "900 K": 8e+20}, "seebeck_coefficient_at_that_power_factor_microvolt_per_K": {"300 K": -159, "600 K": -163, "900 K": -166}, "gap_of_these_bands_eV": 1.03}, "ground_state": {"method": "r²SCAN+rVV10", "program": "dft", "energy_above_hull_meV_per_atom": 0, "magnetic_order": "none"}, "notes_on_the_results": {"notes": ["The undoped crystal's own electrons and holes change the coefficient by 10 μV/K or more up to 10¹⁸ per cm³ at 900 K, and the second set's often at heavier doping and lower temperature too. Those values hang on the gap, and on giving electrons and holes the same relaxation time. r²SCAN usually makes a gap too narrow. HSE06 gives these bands a gap of 1.31 eV.", "The bands have a gap of 1.03 eV, against a gap of 1.04 eV without spin–orbit coupling.", "Within 0.3 eV of their bottom, the conduction bands have minima at the zone-boundary point k = (0.5, 0, −0.5) (one valley), at the zone-boundary point k = (0.5, 0.5, −0.5) (one valley, shared by 2 bands, 0.04 eV higher) and at the zone-boundary point k = (0, 0, 0.5) (one valley, 0.20 eV higher). Here k is in the reciprocal axes of the conventional cell. Valleys with a barrier of under 15 meV between them count as one. Where two bands cross, the interpolation can make the crossing look like a valley.", "The sums count the calculated bands' states within 1.2 eV of the band edges, with BoltzTraP2's limit on the Fermi function's argument (fd._FD_XMAX) set to 60. For the second set, our script finds the mean squared velocity at each energy in bins of 0.005 meV, on up to eight randomly shifted k-meshes.", "BoltzTraP2 interpolated the bands from 827 k-points that symmetry leaves distinct, and misses further points near the edges by about 1 meV. The crystal's lattice planes lie up to 10.2 Å apart, so each k-point near a band edge was put on a line of 12 across the zone, at right angles to those planes. As a check, the sums were repeated with lines of half as many, and with a Fourier series that is smoother from one line to the next, each time with other random shifts. That changes the given tables of Seebeck coefficients and conductivities by 2% or less, with a coefficient's size taken as at least 86 μV/K and at most 500.", "The undoped values hang on the gap, and the coefficient above all on the assumption that electrons and holes have the same relaxation time. At 600 K they hold only for a perfect crystal, since a real one's defects can outnumber so few carriers. At 300 K so few carriers cross the gap that they aren't given.", "The values without an axis are for grains of all orientations side by side. In so low a symmetry the axes are the conductivity's principal ones, which are found anew at each doping and temperature. It can conduct under 5% as well along the third as it does at best, so the coefficient there is of little use, and a few carriers of the other sign can set it."]}, "run_times": {"this_property": ["r²SCAN single point, 2 runs (12 atoms): 7 s (30 k-points) and 14 s (120 k-points) on 4 vCPUs (AMD EPYC).", "r²SCAN single point with band energies (12 atoms, 30 k-points, bands at 87 k-points): 9 s on 16 vCPUs (AMD EPYC).", "r²SCAN single point with band energies (12 atoms, 30 k-points, bands at 33 k-points): 13 s on 4 vCPUs (AMD EPYC).", "r²SCAN+SOC single point with band energies, 4 runs (12 atoms, 30 k-points): from 8 s (bands at 5 k-points) to 57 s (bands at 223 k-points) on 16 vCPUs, summing to 2.3 min.", "r²SCAN+SOC single point with band energies, 2 runs (12 atoms, 30 k-points): 48 s (bands at 220 k-points) and 4.0 min (bands at 219 k-points) on 16 vCPUs (Intel Xeon).", "BoltzTraP2, band interpolation and Boltzmann transport, 3 runs (12 atoms, 11 bands): from 36 s to 47 s (both of those: 827 irreducible k-points) on 4 vCPUs, summing to 2.0 min.", "BoltzTraP2, band interpolation and search for valleys (12 atoms, 11 bands, 394 irreducible k-points): 8 s on 4 vCPUs (AMD EPYC).", "Together these used 2.1 vCPU-hours."]}}